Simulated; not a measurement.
{"formula": "Pb2CuPaS5", "space_group": "Cmc2_1", "property": "orbital make-up of the electronic states", "method": {"name": "r²SCAN, with Löwdin's projections of the states", "program": "our DFT code", "known_error": "In our tests on 61 crystals, our DFT code and VASP agreed within 0.05 eV on a centre and 1 point on a share nine times in ten, but another choice of orbitals often changes a share by 10 to 60% of itself, and typically moves a centre by 0.1 eV, or by 0.3 for an early metal's d and 0.7 for a metal's p."}, "notes": ["Our DFT code projects the states on free atoms' orbitals, made orthogonal by Löwdin's method, and our own script averages over energy, so counts and shares are approximate.", "A shell's centre is the mean energy of the middle 80% of its filled states, over all its element's atoms, and its marks are the means around their 10% and 90% points. Its count includes its share of the bonds, so a formally empty shell has one too.", "Energies are from the valence-band top, and states are counted down to −12 eV, or −17 for Pb 6s, Pb 6p, Pa 6d and S 3p. A shell may have gaps between its marks, so its centre is a mean and needn't be a level. Weight in a distant band can pull a mark far out, and the centre too.", "In reality the 5f states of Pa are much changed by spin–orbit coupling and by correlation, which are left out, so their figures are only a rough guide.", "The shares of the highest filled and the lowest empty state are means over any states that are degenerate with them. Those within 0.3 eV can differ, since a flatter band nearby can outweigh that state.", "The rest of the states lies in shells that aren't named, such as most elements' outer s, or in no orbital, as between the atoms. Most metals' empty p shells aren't projected on, so their neighbours' counts and shares take in part of that weight.", "The d shell of Pa is wide enough to take in part of the neighbours' states, so its weight in the filled states can be too high.", "These states are calculated without spin–orbit coupling, which would split Pb 6p.", "The remaining notes are on the crystal's structure and ground state.", "Few compounds of Pa have been made, so a missing competing phase is likelier than usual.", "r²SCAN puts Cu's and Ag's filled d levels too high, so such a compound's gap is typically 0.6 to 1.1 eV too narrow, and can close.", "With spin–orbit coupling a gap in r²SCAN is usually too narrow, so it needn't be nearer the real one than the gap without."], "values": {"filled_shells": {"Pb 6s": {"electrons_per_atom": 1.9, "centre_eV": -7.4, "lower_mark_eV": -9.7, "upper_mark_eV": -2.1}, "Pb 6p": {"electrons_per_atom": 1.4, "centre_eV": null, "lower_mark_eV": null, "upper_mark_eV": -1.3}, "Cu 3d": {"electrons_per_atom": 9.7, "centre_eV": -1.91, "lower_mark_eV": -3.6, "upper_mark_eV": -0.6}, "Pa 6d": {"electrons_per_atom": 2.8, "centre_eV": null, "lower_mark_eV": null, "upper_mark_eV": -1.8}, "Pa 5f": {"electrons_per_atom": 1.7, "centre_eV": -1.89, "lower_mark_eV": -3.6, "upper_mark_eV": -0.6}, "S 3p": {"electrons_per_atom": 4.6, "centre_eV": -2.84, "lower_mark_eV": -4.8, "upper_mark_eV": -1.0}}, "shares_within_0.3_eV_of_the_valence_band_top_percent": {"S 3p": 47, "Cu 3d": 38, "Pa 5f": 8, "Pa 6d": 2, "Pb 6p": 1, "Pb 6s": 1, "the rest": 2}, "shares_within_0.3_eV_of_the_conduction_band_bottom_percent": {"Pa 5f": 90, "S 3p": 3, "Pb 6p": 3, "Pa 6d": 2, "Cu 3d": 1, "the rest": 2}, "shares_of_the_highest_filled_state_percent": {"S 3p": 52, "Cu 3d": 36, "Pa 5f": 7, "Pa 6d": 2, "the rest": 2}, "shares_of_the_lowest_empty_state_percent": {"Pa 5f": 90, "Pb 6p": 4, "S 3p": 2, "Pa 6d": 1, "the rest": 3}}, "structure": {"cell": {"a": 3.996, "b": 17.135, "c": 12.686}, "sites": [["Pb", "4a", 0, 0.079, 0], ["Pb", "4a", 0, 0.1207, 0.3315], ["Cu", "4a", 0, 0.4323, 0.2365], ["Pa", "4a", 0, 0.2003, 0.6431], ["S", "4a", 0, 0.0481, 0.6429], ["S", "4a", 0, 0.2892, 0.0046], ["S", "4a", 0, 0.3022, 0.283], ["S", "4a", 0, 0.3548, 0.664], ["S", "4a", 0, 0.4962, 0.8887]], "relaxed_in": "r²SCAN", "starting_structure": "a calculated one from the Alexandria database"}, "ground_state": {"method": "r²SCAN", "program": "our DFT code", "energy_above_hull_meV_per_atom": 0, "magnetic_order": "none"}, "notes_on_the_results": {"notes": ["Part of Pb 6p lies far down, among the s bands, which pull its lower mark down to −12.6 eV, and can pull its centre too, which comes out at −4.38 eV, so neither is given as a value.", "Part of Pa 6d lies far down, among the s bands, which pull its lower mark down to −12.9 eV, and can pull its centre too, which comes out at −5.09 eV, so neither is given as a value."]}, "run_times": {"this_property": ["Our DFT code, r²SCAN single point with density of states (18 atoms, 192 k-points, 980-point k-mesh for the density of states): 3.0 min on 16 vCPUs (Intel Xeon)."]}}